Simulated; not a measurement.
{"what": "the P 2p, O 1s and Al 2p XPS lines at a defect", "defect": "a dangling bond on Si, backed by two Si and one O", "passivant": "P in place of the Si", "place": "0.6 Å into the Si from interface 1, the upper (001) face of Si under Al₂O₃", "stack": "Al₂O₃ on Si(001)", "series": ["XPS lines: one dangling bond's passivants (at H114, a dangling bond on Si, backed by two Si and one O) in a stack of Al₂O₃ on Si(001), by the passivant", "XPS lines: P in place of the Si on the dangling bonds in a stack of Al₂O₃ on Si(001)"], "model": "The clean cell has 255 atoms and is 10.9 × 10.9 Å in the plane. It repeats 17 Å of Si and 15 Å of amorphous Al₂O₃, with no vacuum. The cell is a periodic stack of 17 Å of Si(001), at its own r²SCAN lattice in the plane, and 15 Å of amorphous Al₂O₃, of about 3.2 g/cm³. The channel's two faces have 24 Si–O and 4 Si–H bonds, and 2 Si–Si between their own atoms. The film has just enough oxygen to close every shell. The learned potentials NEP89 and PET-MAD melted the film and cooled it over about 110 ps, with restraints that kept the faces' chosen bonds, the layers and a small dipole, and kept it from crystallising. It was chosen from several such quenches for a clean gap and a weak field in the channel, in r²SCAN. r²SCAN made and undid 12 defects in it, to let it settle, and relaxed its atoms and its period. A real interface has many local structures, and this is only one model. The disorder of so small a cell leaves a built-in field of about 0.7 V/nm in the film, in HSE06, which shifts its levels with depth.", "method": "XPS binding energies by ΔSCF in VASP 6.6.1, with plane waves to 420 eV and PAW potentials, in the screened hybrid HSE06, the meta-GGA r²SCAN and the GGA PBEsol, each self-consistent. A binding energy is the total energy with one core electron taken from one atom, less the ground state's, with the atoms held. The valence electrons relax about the hole. The hole is spherical and has no spin, and the other core electrons are frozen, so there are no multiplets, spin–orbit splittings, satellites or widths. The structures were relaxed beforehand in our DFT code's HSE06. The runs have the one k-point (¼, ¼, ¼). The electron leaves the cell, and the hole's periodic images are removed by this study's own solution of Komsa and Pasquarello's model, with the layers' calculated optical permittivities. That leaves a lone hole at its nearest interface, with the thick layer on each side going on for ever, and with any layer of under 8.5 Å between them as it is. No layer has free carriers. The defect has the lowest form that a search found near its site, from starts that were built by rule or proposed by learned potentials. It's named as it was built, and its bonds show what it became. Only a few of the added and near atoms have a hole. Most near ones were picked for a bond to an added atom or for the largest change of their potential in our DFT code, so they aren't typical. Each charge has the spin that a search for lower electronic states found in our DFT code, and keeps it with the hole. Of the charges that stayed at the defect, those given are up to three that HSE06 has lowest as the Fermi level crosses the gap of Si, with the one at its top, and the neutral one of a bare O vacancy. None under −4 was tried, and those over +4 only for some impurities and added protons. The defect's own images are removed by that model too, with static permittivities, and its cell is lined up with the clean stack at the far atoms. The PAW files are Al_GW, H, O, P_GW and Si_GW. VASP's warning from BRMIX comes once, as a charged cell's run starts from neutral atoms' densities, and is harmless there. Where mixing didn't settle, a run went on by direct minimisation, and any error from FEXCP is that first try's.", "known_errors": "Against measurements, this study's HSE06 values (r²SCAN's at metals) were off on average by 0.32 eV (28.4%) in 55 shifts of atoms at interfaces or defects (with the right sign in 50 of the 51 of 0.3 eV or more), 0.33 eV (12.1%) in 16 shifts between layers (with the right sign in 16 of the 16 of 0.3 eV or more) and 0.42 eV (42% of a typical shift of 1 eV) in 38 lines counted from another element's or from a metal's Fermi level. Our marks are 25% with nine right signs in ten for each of the first two groups, and 0.5 eV for the third. By those, the first misses. Without GeO₂'s values, whose miss led us to change Ge's PAW file, the first group was 0.29 eV (26.6%) off, and the first misses. 49 more measured values have no calculated one. A measured peak's assignment to a bonding is itself often inferred, and some were measured on another shell, as Ga's and Ge's 3d. Of the shifts in the first two groups, O's 12 were 0.50 eV (32.1%) off. As a test of the frozen core, HSE06's shifts between gas molecules were set against all-electron ΔSCF in PySCF: P 2p was, on average over 2 shifts, 0.44 eV (8%) too large; O 1s was, on average over 15 shifts, 0.02 eV (1%) off; Al 2p was, on average over 2 shifts, 0.15 eV (12%) off. In r²SCAN, a cell of twice the area moved six shifts in three clean stacks by up to 0.04 eV (4% of a shift of 1 eV), and a 4 × 4 mesh of k-points by up to 0.01. A shift between two layers includes this model's interface dipole. Its error can only be judged from the band offsets, which have the functional's own error too. In our DFT code's HSE06 its barrier for holes from Si into amorphous Al₂O₃, as a mean over its interfaces, is 0.44 eV (14%) under the median of 4 laboratories' measurements, which span 0.8 eV. Over this study's defects the size checks average 0.02, 0.03 and 0.07 eV at charges 0, ±1 and ±2 (about 9, 3 and 6% of the initial-state changes), though far-reaching forms have none. At ±3 and ±4, where few have one, the correction for the defect's images averages 0.4 eV (25%). No higher charge has one, so those are the least sure. ", "notes": ["With the defect in charge −2, the defect has rebonded, and left the site at which it was built; 4 bonds beyond the defect's own atoms have formed or broken, so the changes include a rearrangement of the stack."], "conventions": "A shift is positive where the binding energy is higher, and counts from a layer's mean line in the clean stack: O 1s and Al 2p from that of the amorphous Al₂O₃. A mean line is that of the layer's regular inner atoms, with their mean initial state and the mean screening of up to three of them. A shift's initial-state part is that of the core's Kohn–Sham level in the ground state, and its final-state part is the rest, which comes from how the hole is screened. Each binding energy is calculated as a difference from the same line in a gas, and put on an absolute scale by the measured P 2p₃/₂ at 136.87 eV in PH₃ (as given in Perry, J. Am. Chem. Soc., 97, 4899, 1975, on an old scale that is probably about 0.2 eV low), O 1s at 539.9 eV in H₂O (as given in Huang, J. Chem. Theory Comput., 20, 7990, 2024) and Al 2p at 79.33 eV in Al(C₅H₇O₂)₃ (as given in Schaaf, Lawrence Berkeley Laboratory preprint LBL-4176, 1975, on an old scale that is probably about 0.2 eV low). A shift uses no measured value. The valence edge of Si is its bulk's, at the layer's middle in the clean stack, in each functional's own bands, and a crystal's includes spin–orbit coupling. Its distance from this cell's last filled level is our DFT code's, with r²SCAN's for PBEsol. A measurement from the Fermi level is higher by that level's height over the edge. An IAO charge is an atom's charge in our DFT code's intrinsic atomic orbitals, in HSE06, without the hole. Atoms keep their numbers in the clean stack. A depth counts from the plane that divides two layers, which an interface's own atoms can lie on either side of. Interface 1 is the upper (001) face of Si under Al₂O₃. Interface 2 is the lower (001) face of Si under Al₂O₃. Added atoms follow the last. A change is an atom's binding energy with the defect, less its own in the clean stack. Places in Å count from the defect's centre, with z across the layers. In the model of the images the defect is three Gaussian charges of either sign, at that centre and 4 Å above and below it, which add up to its own and are fitted to the far atoms' levels.", "mean_lines_of_the_clean_stack": [{"line": "Al 2p", "layer": "amorphous Al₂O₃", "inner_atoms": 40, "of_which_a_hole_counts_in_the_mean": 3, "shift_eV": "the zero", "Al 2p binding energy from the valence edge of Si, eV": {"HSE06": 74.8, "r²SCAN": 75.07, "PBEsol": 75.21}, "standard_deviation_of_their_initial_state_shifts_in_PBEsol_eV": 0.45, "slope_of_the_layer's_initial_state_shifts_along_z_in_PBEsol_eV_per_nm": 0.68, "part of the line that is screening by the other layers, in the continuum model, eV": -0.11}, {"line": "O 1s", "layer": "amorphous Al₂O₃", "inner_atoms": 62, "of_which_a_hole_counts_in_the_mean": 3, "shift_eV": "the zero", "O 1s binding energy from the valence edge of Si, eV": {"HSE06": 531.23, "r²SCAN": 531.54, "PBEsol": 531.76}, "standard_deviation_of_their_initial_state_shifts_in_PBEsol_eV": 0.49, "slope_of_the_layer's_initial_state_shifts_along_z_in_PBEsol_eV_per_nm": 0.68, "part of the line that is screening by the other layers, in the continuum model, eV": -0.12}], "the_same_atoms_in_the_clean_stack": [{"atom": "O106", "place": "at interface 1", "bonds_angstrom": {"Si104": 1.656, "Si103": 1.661}, "bond_angles_degrees": [148], "iao_charge": -0.88, "O 1s shift, eV": {"HSE06": -0.44, "r²SCAN": -0.43, "PBEsol": -0.45}, "parts_of_PBEsol's_shift_eV": {"initial_state": 0.44, "final_state": -0.89}}, {"atom": "Al170", "place": "2.8 Å into the amorphous Al₂O₃ from interface 1", "bonds_angstrom": {"O233": 1.694, "O225": 1.732, "O144": 1.757, "O251": 1.809}, "iao_charge": 1.32, "Al 2p shift, eV": {"HSE06": -0.9, "r²SCAN": -0.91, "PBEsol": -0.86}, "parts_of_PBEsol's_shift_eV": {"initial_state": -0.74, "final_state": -0.12}}], "with_the_defect": [{"charge": "0", "net_spin_moment_mu_B": 0, "Fermi levels at which our DFT code's HSE06 has it lowest of the charges that stayed at the defect, in eV over the valence edge of Si where that layer comes nearest, in a gap of 1.13 eV": [0.0, 0.74], "place": "0.5 Å into the Si from interface 1", "new_bonds_angstrom": {"Si92–P256": 2.31, "Si93–P256": 2.3, "O106–P256": 1.65}, "atoms_with_a_hole": [{"atom": "P256", "which": "added", "place": "0.5 Å into the Si from interface 1", "bonds_angstrom": {"O106": 1.653, "Si93": 2.301, "Si92": 2.308}, "bond_angles_degrees": [101, 105, 108], "iao_charge": 0.38, "P 2p₃/₂ binding energy from the valence edge of Si, eV": {"HSE06": 129.57, "r²SCAN": 129.74, "PBEsol": 129.91}}, {"atom": "O106", "which": "bonded to the added P", "place": "0.1 Å into the Si from interface 1", "bonds_angstrom": {"P256": 1.653, "Si104": 1.665}, "bond_angles_degrees": [158], "iao_charge": -0.85, "O 1s shift, eV": {"HSE06": -0.31, "r²SCAN": -0.3, "PBEsol": -0.31}, "parts_of_PBEsol's_shift_eV": {"initial_state": 0.79, "final_state": -1.1}, "change_eV": {"HSE06": 0.13, "r²SCAN": 0.14, "PBEsol": 0.14}, "parts_of_PBEsol's_change_eV": {"initial_state": 0.36, "final_state": -0.22}}, {"atom": "Al170", "which": "3.3 Å from the defect's centre", "place": "2.7 Å into the amorphous Al₂O₃ from interface 1", "bonds_angstrom": {"O233": 1.691, "O225": 1.73, "O144": 1.757, "O251": 1.823}, "iao_charge": 1.31, "Al 2p shift, eV": {"HSE06": -0.97, "r²SCAN": -0.98, "PBEsol": -0.93}, "parts_of_PBEsol's_shift_eV": {"initial_state": -0.77, "final_state": -0.16}, "change_eV": {"HSE06": -0.07, "r²SCAN": -0.07, "PBEsol": -0.07}, "parts_of_PBEsol's_change_eV": {"initial_state": -0.04, "final_state": -0.03}}], "near_atoms_angstrom": {"P256": [0.0, 0.0, 0.0], "O106": [1.21, 1.05, 0.39], "Si93": [1.14, -1.55, -1.26], "Si92": [-1.4, 1.07, -1.49], "O233": [-0.25, -1.15, 2.99], "Si104": [2.33, 2.27, 0.18], "Al170": [0.58, 0.3, 3.2], "O225": [-0.22, 1.78, 2.77], "O111": [-2.06, 2.89, 0.98], "Si88": [2.63, -0.24, -2.59], "Si87": [-0.1, 2.57, -2.69], "Si100": [-2.94, 2.27, -0.21], "O144": [2.25, -0.22, 3.04], "Si102": [2.27, -3.07, 0.22], "Si84": [-2.79, -0.32, -2.77], "Si85": [-0.2, -2.94, -2.63], "O113": [2.62, -2.48, 1.66]}, "PBEsol's initial-state changes of the near atoms' lines, with no hole, eV": {"O106 1s": 0.36, "Si93 2p": 0.33, "Si92 2p": 0.36, "O233 1s": -0.05, "Si104 2p": 0.09, "Al170 2p": -0.04, "O225 1s": -0.04, "O111 1s": -0.02, "Si88 2p": 0.0, "Si87 2p": 0.02, "Si100 2p": 0.02, "O144 1s": -0.02, "Si102 2p": 0.02, "Si84 2p": 0.06, "Si85 2p": 0.05, "O113 1s": -0.02}}, {"charge": "−2", "net_spin_moment_mu_B": 0, "Fermi levels at which our DFT code's HSE06 has it lowest of the charges that stayed at the defect, in eV over the valence edge of Si where that layer comes nearest, in a gap of 1.13 eV": [0.74, 1.13], "place": "0.5 Å into the Si from interface 1", "new_bonds_angstrom": {"Si92–P256": 2.24, "Si93–P256": 2.23, "O106–Al170": 1.77, "Al161–O233": 1.98, "Al170–P256": 2.64}, "broken_bonds_angstrom": {"Al132–O201": 2.48, "Al170–O251": 3.15}, "atoms_with_a_hole": [{"atom": "P256", "which": "added", "place": "0.5 Å into the Si from interface 1", "bonds_angstrom": {"Si93": 2.231, "Si92": 2.236, "Al170": 2.64}, "bond_angles_degrees": [99, 104, 113], "iao_charge": -0.4, "P 2p₃/₂ binding energy from the valence edge of Si, eV": {"HSE06": 126.64, "r²SCAN": 126.86, "PBEsol": 127.29}}, {"atom": "O106", "which": "3.0 Å from the defect's centre", "place": "0.2 Å into the amorphous Al₂O₃ from interface 1", "bonds_angstrom": {"Si104": 1.584, "Al170": 1.767}, "bond_angles_degrees": [148], "iao_charge": -0.94, "O 1s shift, eV": {"HSE06": -2.55, "r²SCAN": -2.53, "PBEsol": -2.41}, "parts_of_PBEsol's_shift_eV": {"initial_state": -1.61, "final_state": -0.8}, "change_eV": {"HSE06": -2.11, "r²SCAN": -2.09, "PBEsol": -1.96}, "parts_of_PBEsol's_change_eV": {"initial_state": -2.05, "final_state": 0.09}}, {"atom": "Al170", "which": "bonded to the added P", "place": "1.5 Å into the amorphous Al₂O₃ from interface 1", "bonds_angstrom": {"O106": 1.767, "O225": 1.785, "O233": 1.827, "O144": 1.867, "P256": 2.64}, "iao_charge": 1.2, "Al 2p shift, eV": {"HSE06": -2.22, "r²SCAN": -2.21, "PBEsol": -2.09}, "parts_of_PBEsol's_shift_eV": {"initial_state": -1.41, "final_state": -0.68}, "change_eV": {"HSE06": -1.32, "r²SCAN": -1.3, "PBEsol": -1.23}, "parts_of_PBEsol's_change_eV": {"initial_state": -0.68, "final_state": -0.55}}], "near_atoms_angstrom": {"P256": [0.0, 0.0, 0.0], "Si93": [1.66, -0.92, -1.16], "Si92": [-0.79, 1.58, -1.37], "Al170": [1.4, 0.98, 2.01], "O233": [0.69, -0.45, 2.9], "O106": [2.26, 1.85, 0.74], "Si84": [-2.17, 0.35, -2.77], "Si85": [0.48, -2.34, -2.61], "O225": [0.48, 2.33, 2.75], "O238": [-2.32, -0.44, 2.76], "Si100": [-2.27, 2.91, -0.13], "Si102": [2.9, -2.4, 0.26], "Al219": [-0.85, -0.64, 3.69], "O105": [-3.41, 1.84, 0.43], "Si89": [-3.52, -1.0, -1.4], "O111": [-1.39, 3.55, 1.03], "Si90": [-0.85, -3.72, -1.2]}, "PBEsol's initial-state changes of the near atoms' lines, with no hole, eV": {"Si93 2p": -0.26, "Si92 2p": -0.21, "Al170 2p": -0.68, "O233 1s": -0.57, "O106 1s": -2.05, "Si84 2p": -0.59, "Si85 2p": -0.61, "O225 1s": -1.11, "O238 1s": -0.62, "Si100 2p": -0.46, "Si102 2p": -0.6, "Al219 2p": -0.28, "O105 1s": -0.43, "Si89 2p": -0.45, "O111 1s": -0.56, "Si90 2p": -0.46}}], "agreement_of_the_functionals_on_the_changes": {"margin": 0.1, "all methods": {"on_each_atom's_sign": {"agree": 3, "disagree": 0, "too_close_to_tell": 1}, "on_each_pair's_order": {"agree": 6, "disagree": 0}}, "r²SCAN against HSE06": {"on_each_atom's_sign": {"agree": 3, "disagree": 0, "too_close_to_tell": 1}, "on_each_pair's_order": {"agree": 6, "disagree": 0}, "mean_difference": 0.0125, "mean_absolute_difference_as_percent_of_the_mean_size": 1.4, "mean_absolute_difference_in_changes_between_atoms_as_percent_of_their_mean_size": 0.9}, "PBEsol against HSE06": {"on_each_atom's_sign": {"agree": 3, "disagree": 0, "too_close_to_tell": 1}, "on_each_pair's_order": {"agree": 6, "disagree": 0}, "mean_difference": 0.0625, "mean_absolute_difference_as_percent_of_the_mean_size": 6.9, "mean_absolute_difference_in_changes_between_atoms_as_percent_of_their_mean_size": 6.6}}, "median minutes for one hole on 32 CPUs, with each functional starting from the last one's orbitals": {"PBEsol": 3.0, "r²SCAN": 3.9, "HSE06": 18.2}, "run_times": ["single points of the ground state in VASP, in PBEsol, then r²SCAN, then HSE06, 3 runs (254 to 255 atoms): 1,375 to 2,128 s each on 32 vCPUs (AMD EPYC, Intel Xeon).", "single points with a core hole in VASP, in PBEsol, then r²SCAN, then HSE06, 14 runs (254 to 255 atoms): 1,157 to 2,354 s each on 32 vCPUs (AMD EPYC, Intel Xeon)."]}